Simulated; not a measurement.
{"material": "amorphous Ge₃₄Se₄₃Te₂₃", "nominal_atomic_percent": {"Ge": 34.0, "Se": 43.0, "Te": 23.0}, "how_its_cells_were_made": "A learned potential (a NEP) cooled 6 melts of about 100 atoms (starting temperature 1200 K) at 0.7 K/ps, under 0.3 GPa, and another, PET-MAD, annealed them. VASP, in r²SCAN+rVV10 without spin, then relaxed each glass's atoms and volume at 0 K. The melts were cooled under a load, which was chosen to bring six trial glasses near their measured densities. So fast a quench leaves more disorder than a real glass has, and the composition may really crystallise or unmix.", "cell": "Number 4 of 6. One cell's values scatter about the glass's.", "atoms_in_the_cell": {"Ge": 34, "Se": 43, "Te": 23}, "structure": {"method": "A learned potential's quench, last relaxed in r²SCAN+rVV10 by our DFT code.", "cubic_cell_side_angstrom": 14.56, "positions_angstrom": {"Ge": [[5.39, 10.59, 11.05], [11.71, 2.18, 6.15], [9.74, 11.09, 2.68], [6.55, 9.61, 4.23], [12.66, 10.46, 10.75], [5.75, 6.94, 1.23], [5.73, 8.86, 12.82], [1.21, 11.89, 3.03], [3.66, 11.29, 0.02], [5.56, 5.04, 7.06], [3.95, 1.84, 5.64], [10.78, 7.32, 10.32], [14.54, 9.44, 5.17], [9.08, 5.48, 7.79], [6.95, 7.85, 9.78], [7.31, 4.05, 0.19], [11.66, 0.3, 9.07], [12.93, 6.05, 4.48], [3.52, 4.47, 0.25], [10.38, 13.86, 4.12], [11.8, 4.37, 10.4], [3.49, 13.03, 8.47], [3.53, 7.8, 13.0], [8.76, 14.48, 11.21], [5.99, 13.99, 12.63], [2.83, 1.21, 13.75], [6.28, 10.99, 7.97], [12.48, 6.11, 0.66], [5.26, 13.1, 5.2], [0.31, 13.74, 0.77], [9.76, 4.57, 2.4], [4.23, 4.2, 12.48], [0.28, 10.45, 8.61], [1.93, 4.54, 6.33]], "Se": [[2.88, 3.55, 4.39], [0.08, 9.16, 10.61], [8.42, 6.1, 1.0], [9.12, 13.35, 2.15], [7.66, 7.72, 12.17], [5.99, 11.75, 3.38], [14.55, 11.42, 1.04], [3.21, 2.22, 11.62], [5.42, 2.66, 7.28], [7.53, 10.94, 10.03], [9.24, 7.98, 8.6], [14.29, 11.78, 4.9], [10.92, 9.21, 11.75], [5.13, 0.59, 4.0], [12.86, 0.09, 7.05], [9.87, 13.33, 9.41], [12.48, 10.95, 8.41], [5.88, 10.12, 0.23], [1.37, 9.02, 7.06], [1.13, 12.59, 9.03], [3.44, 6.25, 7.06], [10.64, 11.58, 4.81], [14.1, 4.74, 6.16], [6.6, 4.12, 12.49], [10.71, 5.09, 4.53], [2.93, 6.75, 0.55], [4.24, 12.41, 12.15], [4.14, 10.4, 8.99], [6.73, 9.13, 6.58], [11.28, 4.03, 0.65], [10.81, 10.43, 0.63], [9.97, 5.43, 11.52], [12.62, 6.3, 9.23], [3.22, 12.32, 6.05], [8.47, 9.1, 2.95], [1.36, 14.0, 13.19], [14.13, 5.75, 2.45], [2.98, 10.31, 3.19], [2.21, 9.7, 13.26], [1.81, 14.16, 2.59], [5.42, 4.27, 1.73], [8.34, 2.84, 3.03], [8.09, 12.95, 12.96]], "Te": [[10.04, 1.81, 12.36], [6.86, 5.06, 9.33], [1.98, 0.6, 6.85], [8.77, 1.88, 0.44], [10.5, 2.69, 8.76], [12.74, 0.41, 3.62], [7.57, 5.73, 5.57], [12.77, 0.72, 0.88], [13.44, 0.11, 10.98], [5.12, 0.56, 0.25], [12.45, 8.65, 1.42], [5.01, 7.6, 3.7], [1.57, 2.87, 0.75], [1.23, 8.44, 3.1], [13.59, 3.57, 12.17], [12.22, 8.34, 5.45], [3.21, 6.13, 11.03], [1.58, 2.92, 8.33], [12.46, 12.55, 12.39], [6.39, 0.7, 10.44], [7.02, 13.3, 7.07], [9.28, 0.93, 5.8], [13.95, 6.14, 13.06]]}}, "density": {"method": "The volume that VASP's r²SCAN+rVV10 gave after the learned potential's quench.", "known_error": "It was about 4% under the measured density in 32 chalcogenide glasses and films.", "g_per_cm3": 4.73}, "thermal_conductivity": {"method": "Calculated by the harmonic theory of Allen and Feldman, in r²SCAN+rVV10 without spin, by our plane-wave PAW DFT code. That relaxed the cell's atoms again at its volume, to 0.003 eV/Å, and found its force constants by perturbation theory, at 300 eV and Γ. They were interpolated to 4×4×4 wavevectors, with the long-ranged forces of the Born charges. A mode's diffusivity sums its couplings to the others by the heat flux, and we gave that sum's delta function a Gaussian's standard deviation of 0.37 meV, which is four spacings of the lower half of the modes. The modes have Bose–Einstein statistics, and the structure is frozen at every temperature. Anharmonicity, the long free paths of sound waves, any electrons' heat and a film's interfaces are left out.", "known_error": "It usually reads low, and it failed its check on changes. For about 35 chalcogenide glasses and films at room temperature, it gave a median of about 0.75 of the measured value, and 0.6 to 1.15 for eight in ten. Most bulk selenides read about 0.7, as did Ge₂Sb₂Te₅, the best-measured film, while one laboratory's films and two Te-rich glasses mostly read high. It followed the changes among bulk Ge–Ga–Se glasses, but among like tellurides it did worse than assuming none. Other temperatures are unchecked, and many such glasses soften or crystallise below 600 K.", "at_300_k_w_per_m_k": 0.14, "along_x_y_and_z_at_300_k_w_per_m_k": [0.136, 0.167, 0.119], "by_temperature_w_per_m_k": {"100 K": 0.128, "150 K": 0.135, "200 K": 0.138, "250 K": 0.14, "300 K": 0.14, "400 K": 0.141, "500 K": 0.142, "600 K": 0.142}}, "dielectric_response": {"method": "Perturbation theory in r²SCAN+rVV10 by our DFT code, on one shifted k-point, with the ions' part from the harmonic modes at Γ. One soft mode can dominate that part in a cell.", "known_error": "These weren't checked against measurements, and defect levels in a quenched cell's gap can inflate them. In 99 chalcogenide cells the electronic constant was a median 6% above that of a method in VASP, and the static one 9%. In this cell, the program warned that the k-points may be too few for this response.", "electronic_dielectric_constant": 9.31, "static_dielectric_constant": 14.5, "mean_born_charges_e": {"Ge": 2.27, "Se": -1.49, "Te": -0.58}}, "run_times": ["r²SCAN+rVV10 relaxation, perturbation theory with a field and Allen–Feldman sums in our DFT code (100 atoms): 1,072 s on 16 vCPUs (AMD EPYC)."]}